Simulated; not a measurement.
{"formula": "Ag2SiS3", "space_group": "P2_1/c", "property": "phonon spectrum", "method": {"name": "harmonic phonons by finite displacements in r²SCAN", "program": "The DFT code for the forces and phonopy 4.13 for the interpolation, with our own scripts for the force constants and sums", "known_error": "In our tests of r²SCAN on insulators without moments, the highest optical frequency at Γ, without any longitudinal shift, was typically 1.3% from the measured one (91 crystals) and the entropy at 298 K 1.2% (62), with nine in ten within about 6 and 4%, but one soft polar mode was 30% too low."}, "notes": ["The force constants are from frozen waves at 8 distinct wavevectors, on a superlattice that is at least 13 Å across.", "The LO–TO splitting is from Born charges and ε∞ found by perturbation theory with r²SCAN.", "The sums over the modes are given whether or not the crystal survives to each temperature, and leave out anharmonicity and thermal expansion.", "An instability between the calculated wavevectors could be missed, as could a weak one to a uniform strain.", "The Debye temperature is that of a Debye spectrum with the same mean frequency, and can lie far from the usual one, which rests on the sound waves.", "The dispersion's lines are in the reciprocal axes of the conventional cell, and run from Γ up to the wave that doubles the primitive cell. A point with * is interpolated, which is least sure for the lowest branches, and can make a real mode imaginary. At ζ = 0 the longitudinal modes have their shift for that direction.", "Wavevectors q are in the reciprocal axes of the conventional cell.", "The remaining notes are on the crystal's structure and ground state.", "r²SCAN puts Cu's and Ag's filled d levels too high, so such a compound's gap is typically 0.6 to 1.1 eV too narrow, and can close."], "caution": "The crystal's structure or ground state is in some doubt; see the notes after the results.", "values": {"has_imaginary_modes": false, "highest_frequency_cm-1": 592, "optical_frequencies_at_gamma_cm-1": [27, 30, 31, 35, 35, 35, 39, 40, 40, 43, 47, 50, 61, 62, 62, 65, 67, 74, 75, 77, 84, 89, 110, 116, 118, 120, 129, 138, 141, 146, 152, 157, 161, 164, 165, 183, 184, 185, 199, 204, 204, 245, 245, 249, 253, 259, 268, 268, 270, 276, 278, 281, 283, 377, 377, 393, 394, 402, 405, 485, 486, 518, 518, 542, 543, 551, 551, 552, 592], "frequencies_at_zone_boundary_cm-1": {"q = (0, 0, 1/2)": [20, 20, 27, 27, 30, 30, 34, 34, 36, 36, 40, 40, 48, 48, 53, 53, 62, 62, 66, 66, 74, 74, 81, 81, 106, 106, 120, 120, 123, 123, 137, 137, 155, 155, 156, 156, 161, 161, 185, 185, 194, 194, 204, 204, 246, 246, 249, 249, 265, 265, 268, 268, 279, 279, 281, 281, 377, 377, 394, 394, 404, 404, 486, 486, 517, 517, 543, 543, 552, 552, 590, 590], "q = (0, 1/2, 0)": [23, 23, 31, 31, 36, 36, 38, 38, 42, 42, 44, 44, 47, 47, 53, 53, 64, 64, 68, 68, 71, 71, 80, 80, 106, 106, 122, 122, 129, 129, 143, 143, 151, 151, 159, 159, 160, 160, 180, 180, 194, 194, 212, 212, 245, 245, 250, 250, 261, 261, 268, 268, 273, 273, 285, 285, 379, 379, 393, 393, 404, 404, 498, 498, 522, 522, 545, 545, 552, 552, 570, 570], "q = (1/2, 0, 0)": [24, 26, 28, 33, 35, 36, 38, 38, 39, 41, 44, 45, 47, 51, 52, 52, 60, 60, 69, 70, 71, 76, 79, 84, 106, 109, 115, 117, 126, 133, 143, 145, 151, 152, 155, 159, 163, 166, 181, 182, 188, 197, 210, 212, 244, 245, 245, 255, 255, 266, 267, 270, 271, 273, 282, 286, 378, 379, 393, 393, 404, 404, 490, 498, 522, 523, 545, 546, 556, 560, 565, 569], "q = (1/2, 0, 1/2)": [25, 25, 33, 33, 35, 35, 36, 36, 40, 40, 45, 45, 49, 49, 52, 52, 60, 60, 70, 70, 72, 72, 81, 81, 107, 107, 118, 118, 128, 128, 146, 146, 152, 152, 154, 154, 165, 165, 181, 181, 192, 192, 211, 211, 245, 245, 249, 249, 261, 261, 268, 268, 274, 274, 284, 284, 379, 379, 393, 393, 404, 404, 496, 496, 524, 524, 546, 546, 551, 551, 570, 570], "q = (0, 1/2, 1/2)": [26, 26, 29, 29, 37, 37, 38, 38, 42, 42, 45, 45, 45, 45, 53, 53, 64, 64, 68, 68, 71, 71, 80, 80, 108, 108, 122, 122, 123, 123, 146, 146, 152, 152, 157, 157, 162, 162, 182, 182, 193, 193, 212, 212, 246, 246, 248, 248, 260, 260, 269, 269, 272, 272, 285, 285, 379, 379, 393, 393, 404, 404, 495, 495, 521, 521, 546, 546, 558, 558, 567, 567], "q = (1/2, 1/2, 1/2)": [27, 27, 35, 35, 36, 36, 38, 38, 41, 41, 42, 42, 47, 47, 52, 52, 58, 58, 60, 60, 69, 69, 86, 86, 114, 114, 117, 117, 131, 131, 152, 152, 153, 153, 166, 166, 166, 166, 186, 186, 194, 194, 205, 205, 244, 244, 249, 249, 257, 257, 267, 267, 269, 269, 286, 286, 377, 377, 393, 393, 406, 406, 493, 493, 520, 520, 550, 550, 560, 560, 566, 566], "q = (1/2, 1/2, 0)": [29, 29, 34, 34, 36, 36, 37, 37, 39, 39, 43, 43, 49, 49, 52, 52, 57, 57, 60, 60, 70, 70, 86, 86, 108, 108, 122, 122, 131, 131, 152, 152, 154, 154, 164, 164, 169, 169, 184, 184, 195, 195, 205, 205, 244, 244, 249, 249, 258, 258, 267, 267, 268, 268, 287, 287, 377, 377, 393, 393, 406, 406, 493, 493, 520, 520, 550, 550, 560, 560, 567, 567]}, "dispersion_cm-1": {"(ζ, 0, 0)": {"ζ = 0": [0, 0, 0, 26, 30, 31, 35, 35, 35, 40, 40, 40, 43, 47, 50, 61, 62, 62, 65, 67, 74, 75, 77, 84, 90, 110, 116, 120, 123, 129, 138, 144, 146, 152, 157, 161, 164, 165, 183, 184, 185, 200, 204, 204, 245, 245, 249, 253, 259, 268, 269, 273, 276, 278, 281, 283, 377, 378, 393, 394, 402, 405, 485, 504, 518, 521, 542, 543, 551, 552, 560, 592], "ζ = 1/4*": [18, 21, 26, 29, 31, 33, 34, 36, 40, 40, 43, 43, 47, 53, 53, 56, 60, 64, 66, 67, 71, 77, 79, 80, 99, 112, 114, 120, 121, 134, 140, 144, 150, 151, 156, 158, 163, 165, 182, 183, 187, 198, 207, 210, 244, 247, 248, 250, 262, 264, 268, 269, 276, 277, 281, 283, 378, 379, 393, 394, 403, 405, 487, 501, 520, 522, 543, 545, 553, 554, 562, 584], "ζ = 1/2": [24, 26, 28, 33, 35, 36, 38, 38, 39, 41, 44, 45, 47, 51, 52, 52, 60, 60, 69, 70, 71, 76, 79, 84, 106, 109, 115, 117, 126, 133, 143, 145, 151, 152, 155, 159, 163, 166, 181, 182, 188, 197, 210, 212, 244, 245, 245, 255, 255, 266, 267, 270, 271, 273, 282, 286, 378, 379, 393, 393, 404, 404, 490, 498, 522, 523, 545, 546, 556, 560, 565, 569]}, "(0, ζ, 0)": {"ζ = 0": [0, 0, 0, 29, 30, 31, 35, 35, 36, 39, 40, 40, 43, 47, 50, 61, 61, 62, 65, 67, 74, 75, 77, 84, 89, 111, 116, 118, 123, 129, 141, 144, 146, 152, 157, 161, 164, 165, 183, 184, 185, 199, 204, 204, 245, 249, 249, 253, 261, 268, 268, 270, 276, 278, 281, 283, 377, 378, 393, 394, 402, 405, 486, 507, 518, 524, 542, 543, 551, 551, 552, 592], "ζ = 1/4*": [20, 23, 23, 30, 31, 34, 35, 37, 38, 40, 43, 44, 48, 48, 53, 59, 60, 64, 65, 68, 69, 74, 77, 82, 94, 112, 118, 118, 125, 132, 141, 145, 149, 151, 155, 161, 163, 164, 179, 183, 191, 197, 208, 209, 246, 247, 247, 252, 260, 266, 267, 268, 274, 277, 281, 285, 379, 379, 393, 394, 403, 405, 490, 504, 519, 524, 543, 545, 550, 551, 558, 584], "ζ = 1/2": [23, 23, 31, 31, 36, 36, 38, 38, 42, 42, 44, 44, 47, 47, 53, 53, 64, 64, 68, 68, 71, 71, 80, 80, 106, 106, 122, 122, 129, 129, 143, 143, 151, 151, 159, 159, 160, 160, 180, 180, 194, 194, 212, 212, 245, 245, 250, 250, 261, 261, 268, 268, 273, 273, 285, 285, 379, 379, 393, 393, 404, 404, 498, 498, 522, 522, 545, 545, 552, 552, 570, 570]}, "(0, 0, ζ)": {"ζ = 0": [0, 0, 0, 26, 30, 31, 35, 35, 35, 40, 40, 41, 43, 47, 50, 61, 62, 65, 65, 67, 74, 75, 78, 84, 102, 110, 116, 118, 120, 129, 138, 141, 146, 156, 157, 161, 164, 165, 183, 184, 185, 199, 204, 204, 245, 245, 250, 253, 259, 268, 269, 270, 276, 278, 281, 283, 377, 377, 393, 394, 402, 405, 485, 487, 518, 518, 542, 543, 551, 552, 589, 592], "ζ = 1/4*": [12, 13, 23, 26, 30, 32, 34, 34, 36, 38, 38, 42, 43, 48, 50, 60, 62, 64, 65, 66, 74, 75, 79, 83, 103, 109, 118, 119, 120, 127, 138, 139, 149, 156, 157, 160, 162, 163, 184, 185, 189, 198, 204, 204, 245, 245, 250, 251, 261, 268, 268, 269, 277, 278, 280, 283, 377, 377, 393, 394, 403, 405, 486, 487, 517, 517, 542, 543, 551, 552, 590, 591], "ζ = 1/2": [20, 20, 27, 27, 30, 30, 34, 34, 36, 36, 40, 40, 48, 48, 53, 53, 62, 62, 66, 66, 74, 74, 81, 81, 106, 106, 120, 120, 123, 123, 137, 137, 155, 155, 156, 156, 161, 161, 185, 185, 194, 194, 204, 204, 246, 246, 249, 249, 265, 265, 268, 268, 279, 279, 281, 281, 377, 377, 394, 394, 404, 404, 486, 486, 517, 517, 543, 543, 552, 552, 590, 590]}}, "density_of_states": {"bin_width_cm-1": 40, "percent_of_modes": [12, 19, 6, 11, 9, 3, 14, 3, 0, 6, 3, 0, 4, 7, 3]}, "mean_frequency_cm-1": 211, "mean_frequency_by_element_cm-1": {"Ag": 65, "Si": 381, "S": 251}, "debye_temperature_of_the_mean_frequency_K": 404, "widest_gap_cm-1": 90, "branch_groups": [{"branches": 38, "range_cm-1": [0, 170], "kinetic_energy_percent": {"Ag": 61, "S": 32}}, {"branches": 6, "range_cm-1": [179, 212], "kinetic_energy_percent": {"S": 84, "Si": 10}}, {"branches": 12, "range_cm-1": [243, 287], "kinetic_energy_percent": {"S": 86}}, {"branches": 2, "range_cm-1": [377, 380], "kinetic_energy_percent": {"S": 95}}, {"branches": 2, "range_cm-1": [393, 394], "kinetic_energy_percent": {"Si": 52, "S": 48}}, {"branches": 2, "range_cm-1": [402, 406], "kinetic_energy_percent": {"S": 100}}, {"branches": 2, "range_cm-1": [485, 507], "kinetic_energy_percent": {"Si": 60, "S": 40}}, {"branches": 2, "range_cm-1": [517, 525], "kinetic_energy_percent": {"Si": 61, "S": 39}}, {"branches": 6, "range_cm-1": [542, 592], "kinetic_energy_percent": {"Si": 64, "S": 36}}], "zero_point_energy_meV_per_atom": 39.2, "vibrational_free_energy_meV_per_atom": {"50 K": 38, "100 K": 32, "200 K": 9, "298 K": -23, "600 K": -162, "1000 K": -405}, "vibrational_entropy_J_per_K_mol_atoms": {"50 K": 7.3, "100 K": 15.3, "200 K": 27.2, "298 K": 35.6, "600 K": 51.9, "1000 K": 64.3}, "isochoric_heat_capacity_J_per_K_mol_atoms": {"50 K": 8.9, "100 K": 14.3, "200 K": 19.8, "298 K": 22.1, "600 K": 24.1, "1000 K": 24.6}, "isochoric_specific_heat_at_298_K_J_per_g_K": 0.39, "mean_on_site_force_constant_N_per_m": {"Ag": 41, "Si": 295, "S": 154}, "rms_displacement_along_one_axis_at_298_K_Å": {"Ag": 0.192, "Si": 0.115, "S": 0.133}, "rms_displacement_along_one_axis_at_0_K_Å": {"Ag": 0.057, "Si": 0.051, "S": 0.057}, "rms_displacement_by_axis_at_298_K_Å": {"Ag": {"a": 0.177, "b": 0.17, "c": 0.228}, "Si": {"a": 0.111, "b": 0.109, "c": 0.123}, "S": {"a": 0.128, "b": 0.129, "c": 0.142}}}, "structure": {"cell": {"a": 6.64, "b": 6.655, "c": 13.234, "beta": 118.14}, "sites": [["Ag", "4e", 0.0109, 0.1094, 0.3932], ["Ag", "4e", 0.2572, 0.5299, 0.7519], ["Si", "4e", 0.3441, 0.6547, 0.4992], ["S", "4e", 0.0582, 0.7493, 0.3481], ["S", "4e", 0.3483, 0.1704, 0.0204], ["S", "4e", 0.3896, 0.7024, 0.1494]], "relaxed_in": "r²SCAN", "starting_structure": "a calculated one from the Materials Project"}, "ground_state": {"method": "r²SCAN", "program": "dft", "energy_above_hull_meV_per_atom": 3, "magnetic_order": "none"}, "notes_on_the_results": {"notes": ["The optical frequencies at Γ are without the shift of the longitudinal modes, which takes none above the highest.", "The zone's boundary is listed only where a wave doubles the cell. The softest mode there has 82% of its kinetic energy on Ag and 14% on S. Ag moves furthest.", "The remaining notes are on the crystal's structure and ground state.", "Learned potentials relaxed some other structures of this formula and put them higher, and DFT didn't calculate them, so one may still be lower."]}, "run_times": {"this_property": ["r²SCAN single point, 163 runs: from 17 s (24 atoms, 64 k-points) to 2.1 min (48 atoms, 32 k-points) on 16 vCPUs (AMD EPYC), summing to 2.8 h.", "r²SCAN DFPT permittivity and Born charges with their ground state (24 atoms, 36 k-points, further k-points of its own for the field's response): 87 s on 16 vCPUs (AMD EPYC).", "phonopy, phonon spectrum and thermal properties from given force constants (24 atoms): 5 s on 4 vCPUs (AMD EPYC).", "phonopy, phonon density of states from given force constants (24 atoms): 2 s on 4 vCPUs (AMD EPYC).", "phonopy, phonon dispersion from given force constants (24 atoms): 2 s on 4 vCPUs (AMD EPYC).", "Together these used 45 vCPU-hours."]}}